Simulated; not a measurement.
{"formula": "Ca2PtScO6", "space_group": "P2_1/c", "property": "band gap", "method": {"name": "HSE06, without phonons or spin–orbit coupling", "program": "dft", "known_error": "In our one test on a magnet of a 4d or 5d metal HSE06's gap was about 2 eV wider than the measured one, and in 44 magnetic insulators of 3d metals it missed by 0.7 eV on average."}, "notes": ["The least direct gap is taken within one spin.", "HSE06's band edges were sought on its k-mesh, at points where the ground state's bands lie at or near their edges, and where its own levels pointed to a narrower gap. So a place that symmetry doesn't fix is usually taken from those bands, and is only rough.", "HSE06 with spin–orbit coupling isn't set up here for magnets.", "Spin–orbit coupling, which is left out, may change this gap.", "Coordinates of k are in the reciprocal axes of the conventional cell.", "The remaining notes are on the crystal's structure and ground state.", "Without a U, r²SCAN can turn an insulating oxide or halide with moments into a metal.", "r²SCAN can give a metal moments that are too large, or that the real one lacks, and can choose the wrong order."], "caution": "Some of these results are doubtful; see the notes after them.", "structure": {"cell": {"a": 5.45, "b": 5.619, "c": 9.486, "beta": 124.8}, "sites": [["Ca", "4e", 0.2362, 0.0551, 0.7501], ["Pt", "2a", 0, 0, 0], ["Sc", "2d", 0.5, 0, 0.5], ["O", "4e", 0.1414, 0.2094, 0.4497], ["O", "4e", 0.2432, 0.6979, 0.4502], ["O", "4e", 0.3387, 0.0307, 0.2434]], "relaxed_in": "r²SCAN", "starting_structure": "a calculated one from the Alexandria database"}, "values": {"band_gap_eV": 0.54, "gap_type": "indirect", "valence_top_at": "near k = (0.5, 0.25, 0)", "conduction_bottom_at": "Γ", "least_direct_gap_eV": 0.78, "least_direct_gap_at": "near k = (0.45, 0, −0.8)", "band_gap_with_spin_orbit_eV": null, "sizes_of_the_largest_moments_within_atomic_spheres_μB": {"Pt": 0.37, "O": 0.12}}, "ground_state": {"method": "r²SCAN", "program": "dft", "energy_above_hull_meV_per_atom": 17, "band_gap_eV": 0.0, "band_gap_with_spin_orbit_eV": 0.0, "magnetic_order": "ferromagnetic"}, "notes_on_the_results": {"notes": ["Both edges belong to the minority spin.", "HSE06 can hold up moments and open a false gap in a compound of a 4d or 5d metal that is really a metal, as many ruthenates and molybdates are.", "The structure was relaxed as a metal's, since r²SCAN leaves it no gap.", "The remaining notes are on the crystal's structure and ground state.", "The moments vanish in a run with spin–orbit coupling, so the magnetic order that is given may exist only without it."]}, "run_times": {"this_property": ["HSE06 single point with band energies, 3 runs (20 atoms, 64 k-points, spin-polarised): from 2.1 min (bands at 5 k-points) to 2.5 min (bands at 10 k-points) on 16 vCPUs (AMD EPYC), summing to 6.8 min.", "PBEsol+U single point, 6 runs (20 atoms, 12 k-points, spin-polarised): 10 to 17 s each on 4 vCPUs (AMD EPYC), summing to 74 s.", "PBEsol+U search for the lowest filling of the orbitals (20 atoms, 12 k-points, spin-polarised, light settings): 72 s on 4 vCPUs (AMD EPYC).", "HSE06 single point with band energies (20 atoms, 64 k-points, bands at 9 k-points, spin-polarised): 14 min on 16 vCPUs (AMD EPYC).", "Together these used 5.8 vCPU-hours."]}}